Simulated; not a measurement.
{"formula": "FeAl", "space_group": "P4/mmm", "property": "relaxed structure and ground state", "method": {"name": "r²SCAN+D4", "program": "dft", "in_general": "The crystal is relaxed with density functional theory in a plane-wave PAW code, using r²SCAN+D4, with spin. That is r²SCAN, a meta-GGA functional, with the D4 correction for dispersion forces. DFT starts from a learned potential's guess (PET-MAD or PET-OMat) where that lies near the starting structure, and from the starting structure too where the guess goes far. A few collinear magnetic orders are tried wherever a moment survives, and the relaxation keeps the starting symmetry unless such an order lowers it. All this is at 0 K, for perfectly ordered crystals, without zero-point energy, spin–orbit coupling or a Hubbard U. D4 adds an attraction between pairs of atoms, whose strength goes by their elements, their numbers of neighbours and their estimated charges, and a term for triples. For many elements the pairs' strength can change abruptly with the number of neighbours, which put steps of up to 40 meV per atom in the energies of their measured crystals as we scaled the cells. Such steps turned up with Be, Na, Mg, K, Ca, Cr, Mn, Fe, Co, Ni, Rb, Sr, Tc, Ru, Pd, In, Sn, Cs, Ba, Eu, Re, Os, Tl and Pb, though seldom with some of them. Smaller ones, of up to about 7 meV per atom, also turned up with some of the other elements, most often Mo and W.", "caveats": ["In our tests, without D4, r²SCAN made most magnetic metals' net moments too large, a few by over half. A weak moment can be several times too large, and even a large one may not be real.", "r²SCAN puts the magnetic metals Cr, Fe and Co too low in energy beside many of their compounds, so one that has been made can seem unstable, most of all where that element is among its competing phases. In our tests, the formation energies of CoSb, Co₂P, Zr₂Co, HfCo₂, FeGe, FeSi and Cr₃Si lay about 0.1 to 0.2 eV per atom above measured ones, but those of Pt's alloys with Cr or Fe (CrPt₃, FePt, FePt₃ and Fe₃Pt) lay about as far below."]}, "notes": ["r²SCAN puts the magnetic metals Cr, Fe and Co too low in energy beside many of their compounds, so one that has been made can seem unstable, most of all where that element is among its competing phases. In our tests, the formation energies of CoSb, Co₂P, Zr₂Co, HfCo₂, FeGe, FeSi and Cr₃Si lay about 0.1 to 0.2 eV per atom above measured ones, but those of Pt's alloys with Cr or Fe (CrPt₃, FePt, FePt₃ and Fe₃Pt) lay about as far below.", "In our tests, without D4, r²SCAN made most magnetic metals' net moments too large, a few by over half. A weak moment can be several times too large, and even a large one may not be real.", "The dispersion term of r²SCAN+D4 can change abruptly with an atom's number of neighbours. As we scaled measured crystals' cells, this put steps of up to 39 meV per atom in the energies of some with Fe. We didn't check this crystal or its elements' references for such a step. One could make its cell and energy wrong."], "values": {"volume_Å3_per_atom": 12.45, "density_g_per_cm3": 5.53, "formation_energy_eV_per_atom": -0.208, "band_gap_eV": 0.0, "magnetic_order": "antiferromagnetic", "net_spin_moment_μB_per_formula_unit": 0.0, "largest_atomic_spin_moment_μB": 2.21}, "structure": {"cell": {"a": 3.032, "c": 2.708}, "sites": [["Fe", "1a", 0, 0, 0], ["Al", "1d", 0.5, 0.5, 0.5]], "relaxed_in": "r²SCAN+D4", "starting_structure": "a measured one from the Crystallography Open Database", "before_relaxation": {"space_group": "Pm-3m", "cell": {"a": 2.91}, "sites": [["Fe", "1a", 0, 0, 0], ["Al", "1b", 0.5, 0.5, 0.5]]}}, "measured": ["Measured at an unlisted temperature, in space group Pm-3m: a = 2.910 Å (Makhlouf et al., Journal of Magnetism and Magnetic Materials 135, 257, 1994; COD 1541193). The relaxed volume is 1.0% larger. The relaxed crystal is less symmetric than the measured one: its cell's shape differs by strains of up to 7.5%."], "notes_on_the_results": {"notes": ["Relaxed FeAl: space group P4/mmm, 2 atoms in the primitive cell, 12.45 Å³ per atom, 5.53 g/cm³", "The crystal began in space group Pm-3m with 2 atoms in the primitive cell, and lost some of that symmetry.", "Neighbours: Fe has 8 Al at 2.54 Å and 2 Fe at 2.71 Å. Al has 8 Fe at 2.54 Å and 2 Al at 2.71 Å.", "Formation energy: −0.208 eV per atom, from ferromagnetic bcc Fe (space group Im-3m) and fcc Al (space group Fm-3m).", "Magnetism: antiferromagnetic, with no net moment. Spins are parallel out to 2.71 Å, and opposed in all of the Fe–Fe pairs at 3.03 Å and in all at 4.07 Å. The spins form alternating (110) layers, 2.1 Å apart. The moments within atomic spheres, whose radii are about 0.4 of each atom's shortest bond and so grow with it, are Fe ±2.21 μB.", "This is the lowest state found from 15 collinear starts. On one structure from earlier in the search, far from the final one, rougher runs with fewer k-points give the states these energies in meV per Fe, by the share of Fe–Fe pairs that are opposed: this order (2/3 at 2.93 Å), −171; 1/3 at 2.93 Å, −83; all at 2.93 Å, −23; parallel, 0. With each relaxed and with the full k-points, this state lies 160 meV per Fe below parallel spins.", "Band gap (r²SCAN+D4): none, so it is a metal. The density of states at the Fermi level, averaged over about 0.1 eV, is 0.52 per eV per atom."]}, "run_times": {"this_calculation": ["r²SCAN+D4 single point, 19 runs: from 1 s (2 atoms, 2,916 k-points, light settings) to 22 s (8 atoms, 864 k-points, spin-polarised, light settings) on 4 vCPUs (AMD EPYC), summing to 88 s.", "r²SCAN+D4 relaxation, 5 runs (spin-polarised): from 9 s (2 atoms, 3,456 k-points, 4 steps) to 36 s (4 atoms, 784 k-points, 12 steps) on 4 vCPUs (AMD EPYC), summing to 85 s.", "r²SCAN+D4 relaxation (4 atoms, 4,114 k-points, spin-polarised, 5 steps): 28 s on 16 vCPUs (Intel Xeon).", "r²SCAN+D4 single point with band energies (4 atoms, 4,114 k-points, bands at 375 k-points, spin-polarised): 7 s on 16 vCPUs (AMD EPYC).", "Together these used 21 vCPU-minutes."]}}